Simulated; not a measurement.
{"formula": "RaZnAm2O5", "space_group": "I4/mcm", "property": "Bader charges", "method": {"name": "r²SCAN, with Bader's analysis of the density", "program": "our DFT code", "known_error": "In our tests on over 100 crystals, our DFT code's and VASP's mean charges of an element differed by 0.01 e in the median, and by about 0.3 e at most, in perchlorates, where our DFT code's match a calculation with all the electrons."}, "notes": ["A Bader charge is not an oxidation state: in a salt it's usually smaller, and in an alloy it also counts how the atoms share the space.", "Our own script averages the atoms' charges, and gives any maximum of the density on a bond between two like atoms of a non-metal or metalloid to those atoms.", "The values leave out spin–orbit coupling.", "The remaining notes are on the crystal's structure and ground state.", "Nearly all the compounds of Am and Ra from which the hull is built are copies of like elements' compounds, so a missing competing phase is likelier than usual.", "A partly filled 5f shell has several states in r²SCAN, and a calculation can end in one that is up to 0.1 eV per atom above the lowest, with another gap and another ranking of the magnetic orders. In our tests against measurement, r²SCAN bound trivalent americium too weakly, by about 0.8 eV for each Am atom, and tetravalent by 0.4. So it can make americium divalent where it really isn't.", "The ground state's moments on americium are the spins alone, without the orbital moments that spin–orbit coupling brings. In trivalent americium, the usual kind, the orbital moment cancels the spin, so americium may really have no moment.", "r²SCAN puts the filled 5f levels of americium too high and the empty ones too low, so the real gap may be much wider than r²SCAN's, as it was by 1.5 to 2 eV in our tests of three dioxides.", "With spin–orbit coupling a gap in r²SCAN is usually too narrow, so it needn't be nearer the real one than the gap without.", "r²SCAN can choose the wrong magnetic order, or give one to a crystal that really has none."], "caution": "The crystal's structure or ground state is in some doubt; see the notes after the results.", "values": {"mean_charges_e": {"Ra": 1.58, "Zn": 1.2, "Am": 2.0, "O": -1.36}, "mean_basin_volumes_Å3": {"Ra": 24.6, "Zn": 10.5, "Am": 16.9, "O": 13.0}}, "structure": {"cell": {"a": 6.754, "c": 11.73}, "sites": [["Ra", "4a", 0, 0, 0.25], ["Zn", "4b", 0, 0.5, 0.25], ["Am", "8h", 0.1765, 0.6765, 0], ["O", "4c", 0, 0, 0], ["O", "16l", 0.1443, 0.6443, 0.3693]], "relaxed_in": "r²SCAN", "starting_structure": "a guess, made by putting other elements into another crystal's structure, with its cell estimated from like compounds, by learned potentials and a fit to DFT's volumes"}, "ground_state": {"method": "r²SCAN", "program": "our DFT code", "energy_above_hull_meV_per_atom": 45, "magnetic_order": "ferromagnetic", "kind_of_order_is_decided_in_this_method": false}, "notes_on_the_results": {"notes": ["The remaining notes are on the crystal's structure and ground state.", "Another structure of this formula, one built by analogy with a form of BaSm₂ZnO₅, in space group Pnma, lies 27 meV per atom below the crystal.", "The magnetic order is undecided, since an order that lay near or below parallel spins in rougher runs has no final run on this structure.", "The gap depends on the magnetic order: on the k-points of the final runs in r²SCAN, an order with opposed spins at +8.2 meV per Am has a gap about 0.3 eV wider than the given order's.", "A distortion to a lower symmetry shifts atoms by up to 0.06 Å, which is averaged out in the structure that is given."]}, "run_times": {"this_property": ["Our DFT code, r²SCAN single point with Bader charges (36 atoms, 216 k-points, spin-polarised): 7.0 min on 16 vCPUs (Intel Xeon)."]}}